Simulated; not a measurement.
{"material": "amorphous Al₀.₅In₀.₅O₁.₂₉N₀.₁₄ on GaN", "family": "amorphous insulators on GaN and silicon carbide", "design": {"channel": "GaN", "host": "Al", "guest": "In", "share": 0.5, "nitrogen": 0.1}, "what": "one periodic stack of amorphous Al₀.₅In₀.₅O₁.₂₉N₀.₁₄ and GaN(0001), with two interfaces", "formula": "Al26Ga120In26H18N128O75", "method": "Quenched from the melt with the learned potential PET-MAD, and partly relaxed in r²SCAN with the channel's inner planes held. The barriers use this stack's line-up, HSE06 edges for the channel, and dielectric-dependent PBE0 edges for the vibrating glass. The channel is two mirrored halves, whose backs are capped with hydrogen and face each other across a gap.", "check_against_measurements": {"summary": "Barriers for holes were compared with 18 photoemission values from three groups, mostly of simple oxides on GaN. A change of insulator within one group's values was 0.63 eV off, against 1.03 eV for predicting no change, but among the metal oxides alone it was hardly better than predicting no change. Barriers for electrons failed the same check (1.6 eV off, no better than no change), and oxynitrides, the interface's own dipole and the other properties are unchecked.", "properties": {"barrier for holes": {"bar": "missed, with an error in a change of 0.63 eV, where 0.5 was allowed and predicting no change gives 1.03", "least_change_taken_as_resolved": "0.65 eV"}}, "failed": {"barrier for electrons": "an error in a change of 1.63 eV, against a bar of 0.50 and 1.60 for predicting no change"}}, "caveats": ["By our own rule, a cell is partly crystallised if its cations' strongest Bragg peak is over half a perfect crystal's. Glassy ones have 0.15 to 0.4 of it, and some lie between.", "The hybrid's gaps of these glasses can miss those of real films by about 2 eV either way. Silica's is 9.9 eV against a measured 8.9 (Afanas'ev and Stesmans, 2000), and MgO's barriers on GaN are 2.3 eV for holes and 0.1 for electrons, against a measured 1.2 and 2.8 (Supardan and colleagues, 2019)."], "caution": "Some of these results are doubtful; see the notes after them.", "against_photoemission": "This very pair wasn't compared. In the check's Al₂O₃ on GaN, the insulator's conduction edge over the channel's valence edge is 0.13 eV above the median of 3 series of measurements (whose values span 0.8 eV), and the barrier for holes is within 0.1 eV of the median of 2 series of measurements (whose values span 0.8 eV). In the check's Al₀.₆₄Ti₀.₃₆O₁.₆₈ on GaN, the insulator's conduction edge over the channel's valence edge is 1.55 eV above one group's measured value, and the barrier for holes is 0.66 eV above one group's measured value. Nitrogen moves the valence edge, and this design may miss by another amount.", "quench_ps": 13.8, "partly_crystallised": false, "strongest_bragg_peak_of_the_cations": 0.187, "barriers_ev": {"electrons": -0.401, "holes": 0.66}, "r2scan_gap_at_one_k_point_ev": 1.75, "largest_force_left_ev_angstrom": 0.103, "structure_from_learned_potential": {"lattice_angstrom": [[9.567, 5.524, 0.0], [-9.567, 5.524, 0.0], [0.0, 0.0, 47.195]], "sites_fractional": [["Ga", 0.0018, 0.5014, 0.5947], ["Ga", 0.1714, 0.8313, 0.596], ["Ga", 0.0037, 0.0002, 0.5948], ["Ga", 0.1644, 0.3349, 0.5929], ["Ga", 0.3366, 0.6697, 0.5955], ["Ga", 0.3319, 0.1692, 0.5942], ["Ga", 0.4993, 0.4935, 0.5946], ["Ga", 0.6694, 0.8373, 0.5916], ["Ga", 0.5054, 0.0017, 0.5936], ["Ga", 0.6681, 0.3319, 0.5964], ["Ga", 0.8404, 0.6704, 0.5953], ["Ga", 0.837, 0.1697, 0.5962], ["N", 0.1684, 0.6665, 0.5804], ["N", 0.3361, 0.002, 0.5822], ["N", 0.166, 0.167, 0.5801], ["N", 0.3354, 0.501, 0.5817], ["N", 0.5013, 0.8338, 0.5798], ["N", 0.5013, 0.3304, 0.5806], ["N", 0.6692, 0.6664, 0.5819], ["N", 0.8396, 0.0043, 0.5812], ["N", 0.6712, 0.1669, 0.5809], ["N", 0.8342, 0.5018, 0.5821], ["N", 0.0054, 0.8349, 0.5812], ["N", 0.9973, 0.334, 0.5805], ["Ga", 0.1668, 0.6667, 0.5397], ["Ga", 0.3334, 0.0, 0.5401], ["Ga", 0.1665, 0.1664, 0.5392], ["Ga", 0.3339, 0.5007, 0.5399], ["Ga", 0.4993, 0.833, 0.539], ["Ga", 0.5005, 0.3327, 0.5396], ["Ga", 0.6672, 0.666, 0.5399], ["Ga", 0.8352, 0.0018, 0.5396], ["Ga", 0.6677, 0.167, 0.5399], ["Ga", 0.8333, 0.5, 0.5402], ["Ga", 0.001, 0.8335, 0.5399], ["Ga", 0.9989, 0.3333, 0.5395], ["N", 0.0, 0.5, 0.5259], ["N", 0.1667, 0.8333, 0.5259], ["N", 0.0, 0.0, 0.5259], ["N", 0.1667, 0.3333, 0.5259], ["N", 0.3333, 0.6667, 0.5259], ["N", 0.3333, 0.1667, 0.5259], ["N", 0.5, 0.5, 0.5259], ["N", 0.6667, 0.8333, 0.5259], ["N", 0.5, 0.0, 0.5259], ["N", 0.6667, 0.3333, 0.5259], ["N", 0.8333, 0.6667, 0.5259], ["N", 0.8333, 0.1667, 0.5259], ["Ga", 0.0, 0.5, 0.4844], ["Ga", 0.1667, 0.8333, 0.4844], ["Ga", 0.0, 0.0, 0.4844], ["Ga", 0.1667, 0.3333, 0.4844], ["Ga", 0.3333, 0.6667, 0.4844], ["Ga", 0.3333, 0.1667, 0.4844], ["Ga", 0.5, 0.5, 0.4844], ["Ga", 0.6667, 0.8333, 0.4844], ["Ga", 0.5, 0.0, 0.4844], ["Ga", 0.6667, 0.3333, 0.4844], ["Ga", 0.8333, 0.6667, 0.4844], ["Ga", 0.8333, 0.1667, 0.4844], ["N", 0.1667, 0.6667, 0.4709], ["N", 0.3333, 1.0, 0.4709], ["N", 0.1667, 0.1667, 0.4709], ["N", 0.3333, 0.5, 0.4709], ["N", 0.5, 0.8333, 0.4709], ["N", 0.5, 0.3333, 0.4709], ["N", 0.6667, 0.6667, 0.4709], ["N", 0.8333, 1.0, 0.4709], ["N", 0.6667, 0.1667, 0.4709], ["N", 0.8333, 0.5, 0.4709], ["N", 0.0, 0.8333, 0.4709], ["N", 1.0, 0.3333, 0.4709], ["Ga", 0.1667, 0.6667, 0.4294], ["Ga", 0.3333, 1.0, 0.4294], ["Ga", 0.1667, 0.1667, 0.4294], ["Ga", 0.3333, 0.5, 0.4294], ["Ga", 0.5, 0.8333, 0.4294], ["Ga", 0.5, 0.3333, 0.4294], ["Ga", 0.6667, 0.6667, 0.4294], ["Ga", 0.8333, 1.0, 0.4294], ["Ga", 0.6667, 0.1667, 0.4294], ["Ga", 0.8333, 0.5, 0.4294], ["Ga", 0.0, 0.8333, 0.4294], ["Ga", 1.0, 0.3333, 0.4294], ["N", 0.0, 0.5, 0.4158], ["N", 0.1667, 0.8333, 0.4158], ["N", 0.0, 0.0, 0.4158], ["N", 0.1667, 0.3333, 0.4158], ["N", 0.3333, 0.6667, 0.4158], ["N", 0.3333, 0.1667, 0.4158], ["N", 0.5, 0.5, 0.4158], ["N", 0.6667, 0.8333, 0.4158], ["N", 0.5, 0.0, 0.4158], ["N", 0.6667, 0.3333, 0.4158], ["N", 0.8333, 0.6667, 0.4158], ["N", 0.8333, 0.1667, 0.4158], ["Ga", 0.0, 0.5, 0.3744], ["Ga", 0.1667, 0.8333, 0.3744], ["Ga", 0.0, 0.0, 0.3744], ["Ga", 0.1667, 0.3333, 0.3744], ["Ga", 0.3333, 0.6667, 0.3744], ["Ga", 0.3333, 0.1667, 0.3744], ["Ga", 0.5, 0.5, 0.3744], ["Ga", 0.6667, 0.8333, 0.3744], ["Ga", 0.5, 0.0, 0.3744], ["Ga", 0.6667, 0.3333, 0.3744], ["Ga", 0.8333, 0.6667, 0.3744], ["Ga", 0.8333, 0.1667, 0.3744], ["N", 0.1667, 0.6667, 0.3608], ["N", 0.3333, 1.0, 0.3608], ["N", 0.1667, 0.1667, 0.3608], ["N", 0.3333, 0.5, 0.3608], ["N", 0.5, 0.8333, 0.3608], ["N", 0.5, 0.3333, 0.3608], ["N", 0.6667, 0.6667, 0.3608], ["N", 0.8333, 1.0, 0.3608], ["N", 0.6667, 0.1667, 0.3608], ["N", 0.8333, 0.5, 0.3608], ["N", 0.0, 0.8333, 0.3608], ["N", 1.0, 0.3333, 0.3608], ["H", 0.3333, 1.0, 0.3392], ["H", 0.1667, 0.1667, 0.3392], ["H", 0.3333, 0.5, 0.3392], ["H", 0.5, 0.8333, 0.3392], ["H", 0.6667, 0.6667, 0.3392], ["H", 0.6667, 0.1667, 0.3392], ["H", 0.8333, 0.5, 0.3392], ["H", 0.0, 0.8333, 0.3392], ["H", 1.0, 0.3333, 0.3392], ["Ga", 0.002, 0.5014, 0.0012], ["Ga", 0.1633, 0.8289, 0.0002], ["Ga", 0.0013, 0.0028, 0.9999], ["Ga", 0.166, 0.334, 0.0029], ["Ga", 0.333, 0.6643, 0.0016], ["Ga", 0.3335, 0.1613, 0.9972], ["Ga", 0.4905, 0.4946, 0.9992], ["Ga", 0.6685, 0.8296, 0.0], ["Ga", 0.5019, 0.997, 0.0019], ["Ga", 0.6649, 0.333, 0.9988], ["Ga", 0.8324, 0.6601, 0.9993], ["Ga", 0.8304, 0.1649, 0.0018], ["N", 0.1677, 0.6674, 0.0148], ["N", 0.3326, 0.9963, 0.0129], ["N", 0.1703, 0.1657, 0.0133], ["N", 0.3311, 0.4993, 0.0155], ["N", 0.5025, 0.83, 0.0139], ["N", 0.4965, 0.3292, 0.0122], ["N", 0.6641, 0.6609, 0.0121], ["N", 0.8331, 0.9976, 0.014], ["N", 0.6658, 0.168, 0.014], ["N", 0.8316, 0.4967, 0.0141], ["N", 0.9966, 0.8325, 0.0125], ["N", 0.996, 0.3317, 0.0146], ["Ga", 0.1668, 0.6669, 0.0555], ["Ga", 0.3331, 1.0, 0.0546], ["Ga", 0.1679, 0.1663, 0.0548], ["Ga", 0.3337, 0.5002, 0.0559], ["Ga", 0.5005, 0.8327, 0.0553], ["Ga", 0.4994, 0.3325, 0.0541], ["Ga", 0.6663, 0.6655, 0.0543], ["Ga", 0.8335, 0.9995, 0.0552], ["Ga", 0.6669, 0.1679, 0.0552], ["Ga", 0.8328, 0.4994, 0.055], ["Ga", 0.9993, 0.833, 0.0545], ["Ga", 0.9993, 0.3335, 0.0556], ["N", 0.0, 0.5, 0.0686], ["N", 0.1667, 0.8333, 0.0686], ["N", 0.0, 0.0, 0.0686], ["N", 0.1667, 0.3333, 0.0686], ["N", 0.3333, 0.6667, 0.0686], ["N", 0.3333, 0.1667, 0.0686], ["N", 0.5, 0.5, 0.0686], ["N", 0.6667, 0.8333, 0.0686], ["N", 0.5, 0.0, 0.0686], ["N", 0.6667, 0.3333, 0.0686], ["N", 0.8333, 0.6667, 0.0686], ["N", 0.8333, 0.1667, 0.0686], ["Ga", 0.0, 0.5, 0.1101], ["Ga", 0.1667, 0.8333, 0.1101], ["Ga", 0.0, 0.0, 0.1101], ["Ga", 0.1667, 0.3333, 0.1101], ["Ga", 0.3333, 0.6667, 0.1101], ["Ga", 0.3333, 0.1667, 0.1101], ["Ga", 0.5, 0.5, 0.1101], ["Ga", 0.6667, 0.8333, 0.1101], ["Ga", 0.5, 0.0, 0.1101], ["Ga", 0.6667, 0.3333, 0.1101], ["Ga", 0.8333, 0.6667, 0.1101], ["Ga", 0.8333, 0.1667, 0.1101], ["N", 0.1667, 0.6667, 0.1236], ["N", 0.3333, 1.0, 0.1236], ["N", 0.1667, 0.1667, 0.1236], ["N", 0.3333, 0.5, 0.1236], ["N", 0.5, 0.8333, 0.1236], ["N", 0.5, 0.3333, 0.1236], ["N", 0.6667, 0.6667, 0.1236], ["N", 0.8333, 1.0, 0.1236], ["N", 0.6667, 0.1667, 0.1236], ["N", 0.8333, 0.5, 0.1236], ["N", 0.0, 0.8333, 0.1236], ["N", 1.0, 0.3333, 0.1236], ["Ga", 0.1667, 0.6667, 0.1651], ["Ga", 0.3333, 1.0, 0.1651], ["Ga", 0.1667, 0.1667, 0.1651], ["Ga", 0.3333, 0.5, 0.1651], ["Ga", 0.5, 0.8333, 0.1651], ["Ga", 0.5, 0.3333, 0.1651], ["Ga", 0.6667, 0.6667, 0.1651], ["Ga", 0.8333, 1.0, 0.1651], ["Ga", 0.6667, 0.1667, 0.1651], ["Ga", 0.8333, 0.5, 0.1651], ["Ga", 0.0, 0.8333, 0.1651], ["Ga", 1.0, 0.3333, 0.1651], ["N", 0.0, 0.5, 0.1787], ["N", 0.1667, 0.8333, 0.1787], ["N", 0.0, 0.0, 0.1787], ["N", 0.1667, 0.3333, 0.1787], ["N", 0.3333, 0.6667, 0.1787], ["N", 0.3333, 0.1667, 0.1787], ["N", 0.5, 0.5, 0.1787], ["N", 0.6667, 0.8333, 0.1787], ["N", 0.5, 0.0, 0.1787], ["N", 0.6667, 0.3333, 0.1787], ["N", 0.8333, 0.6667, 0.1787], ["N", 0.8333, 0.1667, 0.1787], ["Ga", 0.0, 0.5, 0.2201], ["Ga", 0.1667, 0.8333, 0.2201], ["Ga", 0.0, 0.0, 0.2201], ["Ga", 0.1667, 0.3333, 0.2201], ["Ga", 0.3333, 0.6667, 0.2201], ["Ga", 0.3333, 0.1667, 0.2201], ["Ga", 0.5, 0.5, 0.2201], ["Ga", 0.6667, 0.8333, 0.2201], ["Ga", 0.5, 0.0, 0.2201], ["Ga", 0.6667, 0.3333, 0.2201], ["Ga", 0.8333, 0.6667, 0.2201], ["Ga", 0.8333, 0.1667, 0.2201], ["N", 0.1667, 0.6667, 0.2337], ["N", 0.3333, 1.0, 0.2337], ["N", 0.1667, 0.1667, 0.2337], ["N", 0.3333, 0.5, 0.2337], ["N", 0.5, 0.8333, 0.2337], ["N", 0.5, 0.3333, 0.2337], ["N", 0.6667, 0.6667, 0.2337], ["N", 0.8333, 1.0, 0.2337], ["N", 0.6667, 0.1667, 0.2337], ["N", 0.8333, 0.5, 0.2337], ["N", 0.0, 0.8333, 0.2337], ["N", 1.0, 0.3333, 0.2337], ["H", 0.3333, 1.0, 0.2553], ["H", 0.1667, 0.1667, 0.2553], ["H", 0.3333, 0.5, 0.2553], ["H", 0.5, 0.8333, 0.2553], ["H", 0.6667, 0.6667, 0.2553], ["H", 0.6667, 0.1667, 0.2553], ["H", 0.8333, 0.5, 0.2553], ["H", 0.0, 0.8333, 0.2553], ["H", 1.0, 0.3333, 0.2553], ["In", 0.6964, 0.3379, 0.8815], ["Al", 0.4817, 0.2877, 0.731], ["N", 0.4534, 0.8419, 0.799], ["In", 0.9234, 0.4891, 0.7203], ["O", 0.2985, 0.8982, 0.7453], ["O", 0.333, 0.692, 0.6335], ["Al", 0.2662, 0.6657, 0.7058], ["In", 0.4733, 0.8758, 0.7558], ["O", 0.8255, 0.1519, 0.6363], ["O", 0.3086, 0.6423, 0.963], ["O", 0.6461, 0.4958, 0.8608], ["O", 0.6593, 0.96, 0.6837], ["O", 0.2927, 0.1573, 0.7234], ["In", 0.447, 0.0205, 0.8209], ["Al", 0.6824, 0.9936, 0.9463], ["O", 0.0039, 0.5332, 0.9629], ["Al", 0.3577, 0.9197, 0.653], ["In", 0.2397, 0.111, 0.7783], ["O", 0.5428, 0.9987, 0.9638], ["O", 0.2566, 0.2992, 0.801], ["O", 0.0146, 0.8035, 0.749], ["Al", 0.8011, 0.2409, 0.8329], ["In", 0.7094, 0.1371, 0.713], ["O", 0.13, 0.2202, 0.6817], ["O", 0.3375, 0.1343, 0.9574], ["O", 0.3995, 0.0724, 0.6733], ["O", 0.6127, 0.5673, 0.9134], ["O", 0.5496, 0.945, 0.855], ["O", 0.0201, 0.0388, 0.9602], ["O", 0.2938, 0.923, 0.862], ["O", 0.7541, 0.779, 0.7304], ["O", 0.8044, 0.0635, 0.8333], ["In", 0.0032, 0.335, 0.6605], ["N", 0.0535, 0.6616, 0.7923], ["Al", 0.1889, 0.6812, 0.9439], ["O", 0.7533, 0.8073, 0.7908], ["Al", 0.0148, 0.4743, 0.7895], ["O", 0.1917, 0.5135, 0.7887], ["O", 0.5047, 0.6507, 0.8307], ["O", 0.4369, 0.7306, 0.7209], ["Al", 0.625, 0.8188, 0.7103], ["O", 0.613, 0.6699, 0.6889], ["Al", 0.8407, 0.4842, 0.9468], ["O", 0.1567, 0.5305, 0.9223], ["In", 0.3892, 0.8197, 0.8823], ["O", 0.3127, 0.1946, 0.633], ["O", 0.3932, 0.6393, 0.8884], ["In", 0.1641, 0.2474, 0.8854], ["Al", 0.6736, 0.9956, 0.6473], ["O", 0.676, 0.3497, 0.9595], ["O", 0.8777, 0.3127, 0.6962], ["O", 0.1532, 0.8144, 0.961], ["O", 0.1528, 0.5402, 0.6805], ["N", 0.6615, 0.4824, 0.8033], ["In", 0.759, 0.7395, 0.9335], ["O", 0.4458, 0.2404, 0.7699], ["O", 0.4215, 0.1867, 0.8428], ["Al", 0.782, 0.5467, 0.8348], ["Al", 0.652, 0.5528, 0.7083], ["Al", 0.0284, 0.8453, 0.6497], ["O", 0.5173, 0.987, 0.6335], ["O", 0.6765, 0.8528, 0.631], ["Al", 0.3475, 0.1, 0.8748], ["O", 0.4344, 0.4751, 0.9622], ["O", 0.8357, 0.6126, 0.7081], ["In", 0.6671, 0.319, 0.7776], ["In", 0.6226, 0.6075, 0.7749], ["O", 0.614, 0.2347, 0.7336], ["Al", 0.2677, 0.5245, 0.8628], ["Al", 0.1428, 0.1834, 0.7174], ["In", 0.9383, 0.8871, 0.8683], ["O", 0.6404, 0.991, 0.911], ["O", 0.5773, 0.4765, 0.741], ["Al", 0.0028, 0.185, 0.9488], ["O", 0.3355, 0.4082, 0.8578], ["In", 0.6412, 0.8686, 0.82], ["O", 0.6662, 0.3125, 0.6341], ["Al", 0.261, 0.4142, 0.7727], ["In", 0.1341, 0.9648, 0.9353], ["In", 0.0249, 0.1703, 0.817], ["In", 0.6606, 0.6744, 0.6475], ["Al", 0.1564, 0.176, 0.6476], ["O", 0.2958, 0.8079, 0.6836], ["N", 0.9348, 0.7364, 0.8398], ["O", 0.9936, 0.0138, 0.7231], ["O", 0.6889, 0.846, 0.9598], ["In", 0.9591, 0.8125, 0.7955], ["O", 0.2418, 0.9525, 0.804], ["O", 0.2093, 0.0781, 0.8973], ["O", 0.5402, 0.3773, 0.6951], ["N", 0.1735, 0.8205, 0.6366], ["In", 0.4706, 0.3582, 0.9304], ["O", 0.8339, 0.1402, 0.9621], ["Al", 0.1728, 0.6476, 0.6493], ["O", 0.0577, 0.0956, 0.8552], ["O", 0.8272, 0.6349, 0.9599], ["In", 0.4573, 0.0564, 0.9321], ["O", 0.6506, 0.1778, 0.8094], ["O", 0.1805, 0.3115, 0.7435], ["O", 0.8681, 0.4326, 0.9122], ["O", 0.0366, 0.0016, 0.6351], ["O", 0.1391, 0.3367, 0.9645], ["O", 0.1333, 0.6313, 0.732], ["O", 0.7756, 0.2018, 0.8712], ["O", 0.0479, 0.8616, 0.6875], ["In", 0.8544, 0.9762, 0.7571], ["O", 0.4234, 0.5729, 0.7778], ["In", 0.1461, 0.7614, 0.8313], ["Al", 0.1371, 0.7519, 0.7582], ["O", 0.0218, 0.5032, 0.6335], ["Al", 0.0088, 0.3946, 0.9038], ["N", 0.6778, 0.9735, 0.7398], ["O", 0.8813, 0.4082, 0.7621], ["O", 0.2625, 0.6517, 0.8401], ["O", 0.3059, 0.8403, 0.9205], ["O", 0.8611, 0.7129, 0.6354], ["Al", 0.2766, 0.4798, 0.9434], ["Al", 0.9296, 0.8167, 0.718], ["Al", 0.7109, 0.0178, 0.8745], ["O", 0.0963, 0.4014, 0.872], ["In", 0.5002, 0.2865, 0.656], ["O", 0.1269, 0.3004, 0.6308], ["O", 0.9456, 0.849, 0.912], ["O", 0.2949, 0.3702, 0.9176], ["N", 0.4974, 0.2115, 0.9018], ["N", 0.022, 0.0283, 0.7864], ["Al", 0.3607, 0.6478, 0.8068], ["O", 0.8207, 0.4146, 0.8432], ["O", 0.7316, 0.8562, 0.8735], ["In", 0.2582, 0.9652, 0.7058], ["In", 0.5668, 0.6262, 0.8736], ["In", 0.4556, 0.3783, 0.8259], ["O", 0.9922, 0.2271, 0.914], ["O", 0.5197, 0.4843, 0.6332], ["O", 0.9555, 0.3179, 0.811]]}, "structure_after_r2scan": {"lattice_angstrom": [[9.567, 5.524, 0.0], [-9.567, 5.524, 0.0], [0.0, 0.0, 47.195]], "sites_fractional": [["Ga", 0.0011, 0.5011, 0.5948], ["Ga", 0.1696, 0.8308, 0.5959], ["Ga", 0.0026, 0.9998, 0.5945], ["Ga", 0.1634, 0.3347, 0.5928], ["Ga", 0.3354, 0.6703, 0.5954], ["Ga", 0.3304, 0.1687, 0.594], ["Ga", 0.4983, 0.4936, 0.5944], ["Ga", 0.6684, 0.8374, 0.5915], ["Ga", 0.5037, 0.0014, 0.5934], ["Ga", 0.6669, 0.3314, 0.5961], ["Ga", 0.8385, 0.6698, 0.5952], ["Ga", 0.8363, 0.1693, 0.5961], ["N", 0.1672, 0.6664, 0.5803], ["N", 0.3349, 0.0018, 0.5821], ["N", 0.1649, 0.1668, 0.58], ["N", 0.3345, 0.5013, 0.5817], ["N", 0.5006, 0.8341, 0.5797], ["N", 0.4999, 0.3301, 0.5805], ["N", 0.6683, 0.6667, 0.5818], ["N", 0.8389, 0.004, 0.5811], ["N", 0.6702, 0.1667, 0.5809], ["N", 0.8334, 0.5015, 0.5821], ["N", 0.0038, 0.8345, 0.5811], ["N", 0.9964, 0.3339, 0.5805], ["Ga", 0.1666, 0.6666, 0.5397], ["Ga", 0.3332, 0.0, 0.5401], ["Ga", 0.1664, 0.1665, 0.5392], ["Ga", 0.3337, 0.5008, 0.5399], ["Ga", 0.4991, 0.8331, 0.539], ["Ga", 0.5003, 0.3326, 0.5396], ["Ga", 0.6671, 0.6662, 0.5398], ["Ga", 0.8351, 0.0019, 0.5396], ["Ga", 0.6676, 0.1671, 0.5399], ["Ga", 0.8333, 0.5001, 0.5403], ["Ga", 0.0008, 0.8334, 0.5398], ["Ga", 0.9987, 0.3333, 0.5395], ["N", 0.0, 0.5, 0.5259], ["N", 0.1667, 0.8333, 0.5259], ["N", 0.0, 0.0, 0.5259], ["N", 0.1667, 0.3333, 0.5259], ["N", 0.3333, 0.6667, 0.5259], ["N", 0.3333, 0.1667, 0.5259], ["N", 0.5, 0.5, 0.5259], ["N", 0.6667, 0.8333, 0.5259], ["N", 0.5, 0.0, 0.5259], ["N", 0.6667, 0.3333, 0.5259], ["N", 0.8333, 0.6667, 0.5259], ["N", 0.8333, 0.1667, 0.5259], ["Ga", 0.0, 0.5, 0.4844], ["Ga", 0.1667, 0.8333, 0.4844], ["Ga", 0.0, 0.0, 0.4844], ["Ga", 0.1667, 0.3333, 0.4844], ["Ga", 0.3333, 0.6667, 0.4844], ["Ga", 0.3333, 0.1667, 0.4844], ["Ga", 0.5, 0.5, 0.4844], ["Ga", 0.6667, 0.8333, 0.4844], ["Ga", 0.5, 0.0, 0.4844], ["Ga", 0.6667, 0.3333, 0.4844], ["Ga", 0.8333, 0.6667, 0.4844], ["Ga", 0.8333, 0.1667, 0.4844], ["N", 0.1667, 0.6667, 0.4709], ["N", 0.3333, 1.0, 0.4709], ["N", 0.1667, 0.1667, 0.4709], ["N", 0.3333, 0.5, 0.4709], ["N", 0.5, 0.8333, 0.4709], ["N", 0.5, 0.3333, 0.4709], ["N", 0.6667, 0.6667, 0.4709], ["N", 0.8333, 1.0, 0.4709], ["N", 0.6667, 0.1667, 0.4709], ["N", 0.8333, 0.5, 0.4709], ["N", 0.0, 0.8333, 0.4709], ["N", 1.0, 0.3333, 0.4709], ["Ga", 0.1667, 0.6667, 0.4294], ["Ga", 0.3333, 1.0, 0.4294], ["Ga", 0.1667, 0.1667, 0.4294], ["Ga", 0.3333, 0.5, 0.4294], ["Ga", 0.5, 0.8333, 0.4294], ["Ga", 0.5, 0.3333, 0.4294], ["Ga", 0.6667, 0.6667, 0.4294], ["Ga", 0.8333, 1.0, 0.4294], ["Ga", 0.6667, 0.1667, 0.4294], ["Ga", 0.8333, 0.5, 0.4294], ["Ga", 0.0, 0.8333, 0.4294], ["Ga", 1.0, 0.3333, 0.4294], ["N", 0.0, 0.5, 0.4158], ["N", 0.1667, 0.8333, 0.4158], ["N", 0.0, 0.0, 0.4158], ["N", 0.1667, 0.3333, 0.4158], ["N", 0.3333, 0.6667, 0.4158], ["N", 0.3333, 0.1667, 0.4158], ["N", 0.5, 0.5, 0.4158], ["N", 0.6667, 0.8333, 0.4158], ["N", 0.5, 0.0, 0.4158], ["N", 0.6667, 0.3333, 0.4158], ["N", 0.8333, 0.6667, 0.4158], ["N", 0.8333, 0.1667, 0.4158], ["Ga", 0.0, 0.5, 0.3744], ["Ga", 0.1667, 0.8333, 0.3744], ["Ga", 0.0, 0.0, 0.3744], ["Ga", 0.1667, 0.3333, 0.3744], ["Ga", 0.3333, 0.6667, 0.3744], ["Ga", 0.3333, 0.1667, 0.3744], ["Ga", 0.5, 0.5, 0.3744], ["Ga", 0.6667, 0.8333, 0.3744], ["Ga", 0.5, 0.0, 0.3744], ["Ga", 0.6667, 0.3333, 0.3744], ["Ga", 0.8333, 0.6667, 0.3744], ["Ga", 0.8333, 0.1667, 0.3744], ["N", 0.1667, 0.6667, 0.3608], ["N", 0.3333, 1.0, 0.3608], ["N", 0.1667, 0.1667, 0.3608], ["N", 0.3333, 0.5, 0.3608], ["N", 0.5, 0.8333, 0.3608], ["N", 0.5, 0.3333, 0.3608], ["N", 0.6667, 0.6667, 0.3608], ["N", 0.8333, 1.0, 0.3608], ["N", 0.6667, 0.1667, 0.3608], ["N", 0.8333, 0.5, 0.3608], ["N", 0.0, 0.8333, 0.3608], ["N", 1.0, 0.3333, 0.3608], ["H", 0.3333, 1.0, 0.3392], ["H", 0.1667, 0.1667, 0.3392], ["H", 0.3333, 0.5, 0.3392], ["H", 0.5, 0.8333, 0.3392], ["H", 0.6667, 0.6667, 0.3392], ["H", 0.6667, 0.1667, 0.3392], ["H", 0.8333, 0.5, 0.3392], ["H", 0.0, 0.8333, 0.3392], ["H", 1.0, 0.3333, 0.3392], ["Ga", 0.0018, 0.5022, 0.0009], ["Ga", 0.1636, 0.8297, 1.0], ["Ga", 0.0014, 0.0039, 0.9994], ["Ga", 0.1667, 0.3349, 0.0025], ["Ga", 0.3329, 0.6652, 0.0012], ["Ga", 0.3342, 0.1622, 0.9967], ["Ga", 0.4906, 0.4953, 0.9988], ["Ga", 0.6686, 0.8306, 0.9996], ["Ga", 0.5016, 0.998, 0.0018], ["Ga", 0.6656, 0.3337, 0.9986], ["Ga", 0.8321, 0.661, 0.999], ["Ga", 0.8307, 0.1658, 0.0019], ["N", 0.1677, 0.668, 0.0146], ["N", 0.3327, 0.9973, 0.0128], ["N", 0.1707, 0.1667, 0.013], ["N", 0.3313, 0.5001, 0.0152], ["N", 0.5026, 0.8307, 0.0137], ["N", 0.497, 0.3303, 0.012], ["N", 0.664, 0.6619, 0.0119], ["N", 0.8335, 0.9983, 0.0139], ["N", 0.666, 0.1686, 0.014], ["N", 0.832, 0.4981, 0.014], ["N", 0.9968, 0.8336, 0.0122], ["N", 0.9967, 0.3327, 0.0144], ["Ga", 0.1669, 0.667, 0.0554], ["Ga", 0.333, 0.0001, 0.0546], ["Ga", 0.168, 0.1664, 0.0546], ["Ga", 0.3336, 0.5004, 0.0557], ["Ga", 0.5005, 0.8327, 0.0551], ["Ga", 0.4993, 0.3326, 0.0539], ["Ga", 0.6662, 0.6657, 0.0542], ["Ga", 0.8335, 0.9994, 0.0551], ["Ga", 0.6669, 0.168, 0.0552], ["Ga", 0.8327, 0.4995, 0.0549], ["Ga", 0.9992, 0.8333, 0.0544], ["Ga", 0.9994, 0.3337, 0.0555], ["N", 0.0, 0.5, 0.0686], ["N", 0.1667, 0.8333, 0.0686], ["N", 0.0, 0.0, 0.0686], ["N", 0.1667, 0.3333, 0.0686], ["N", 0.3333, 0.6667, 0.0686], ["N", 0.3333, 0.1667, 0.0686], ["N", 0.5, 0.5, 0.0686], ["N", 0.6667, 0.8333, 0.0686], ["N", 0.5, 0.0, 0.0686], ["N", 0.6667, 0.3333, 0.0686], ["N", 0.8333, 0.6667, 0.0686], ["N", 0.8333, 0.1667, 0.0686], ["Ga", 0.0, 0.5, 0.1101], ["Ga", 0.1667, 0.8333, 0.1101], ["Ga", 0.0, 0.0, 0.1101], ["Ga", 0.1667, 0.3333, 0.1101], ["Ga", 0.3333, 0.6667, 0.1101], ["Ga", 0.3333, 0.1667, 0.1101], ["Ga", 0.5, 0.5, 0.1101], ["Ga", 0.6667, 0.8333, 0.1101], ["Ga", 0.5, 0.0, 0.1101], ["Ga", 0.6667, 0.3333, 0.1101], ["Ga", 0.8333, 0.6667, 0.1101], ["Ga", 0.8333, 0.1667, 0.1101], ["N", 0.1667, 0.6667, 0.1236], ["N", 0.3333, 1.0, 0.1236], ["N", 0.1667, 0.1667, 0.1236], ["N", 0.3333, 0.5, 0.1236], ["N", 0.5, 0.8333, 0.1236], ["N", 0.5, 0.3333, 0.1236], ["N", 0.6667, 0.6667, 0.1236], ["N", 0.8333, 1.0, 0.1236], ["N", 0.6667, 0.1667, 0.1236], ["N", 0.8333, 0.5, 0.1236], ["N", 0.0, 0.8333, 0.1236], ["N", 1.0, 0.3333, 0.1236], ["Ga", 0.1667, 0.6667, 0.1651], ["Ga", 0.3333, 1.0, 0.1651], ["Ga", 0.1667, 0.1667, 0.1651], ["Ga", 0.3333, 0.5, 0.1651], ["Ga", 0.5, 0.8333, 0.1651], ["Ga", 0.5, 0.3333, 0.1651], ["Ga", 0.6667, 0.6667, 0.1651], ["Ga", 0.8333, 1.0, 0.1651], ["Ga", 0.6667, 0.1667, 0.1651], ["Ga", 0.8333, 0.5, 0.1651], ["Ga", 0.0, 0.8333, 0.1651], ["Ga", 1.0, 0.3333, 0.1651], ["N", 0.0, 0.5, 0.1787], ["N", 0.1667, 0.8333, 0.1787], ["N", 0.0, 0.0, 0.1787], ["N", 0.1667, 0.3333, 0.1787], ["N", 0.3333, 0.6667, 0.1787], ["N", 0.3333, 0.1667, 0.1787], ["N", 0.5, 0.5, 0.1787], ["N", 0.6667, 0.8333, 0.1787], ["N", 0.5, 0.0, 0.1787], ["N", 0.6667, 0.3333, 0.1787], ["N", 0.8333, 0.6667, 0.1787], ["N", 0.8333, 0.1667, 0.1787], ["Ga", 0.0, 0.5, 0.2201], ["Ga", 0.1667, 0.8333, 0.2201], ["Ga", 0.0, 0.0, 0.2201], ["Ga", 0.1667, 0.3333, 0.2201], ["Ga", 0.3333, 0.6667, 0.2201], ["Ga", 0.3333, 0.1667, 0.2201], ["Ga", 0.5, 0.5, 0.2201], ["Ga", 0.6667, 0.8333, 0.2201], ["Ga", 0.5, 0.0, 0.2201], ["Ga", 0.6667, 0.3333, 0.2201], ["Ga", 0.8333, 0.6667, 0.2201], ["Ga", 0.8333, 0.1667, 0.2201], ["N", 0.1667, 0.6667, 0.2337], ["N", 0.3333, 1.0, 0.2337], ["N", 0.1667, 0.1667, 0.2337], ["N", 0.3333, 0.5, 0.2337], ["N", 0.5, 0.8333, 0.2337], ["N", 0.5, 0.3333, 0.2337], ["N", 0.6667, 0.6667, 0.2337], ["N", 0.8333, 1.0, 0.2337], ["N", 0.6667, 0.1667, 0.2337], ["N", 0.8333, 0.5, 0.2337], ["N", 0.0, 0.8333, 0.2337], ["N", 1.0, 0.3333, 0.2337], ["H", 0.3333, 1.0, 0.2553], ["H", 0.1667, 0.1667, 0.2553], ["H", 0.3333, 0.5, 0.2553], ["H", 0.5, 0.8333, 0.2553], ["H", 0.6667, 0.6667, 0.2553], ["H", 0.6667, 0.1667, 0.2553], ["H", 0.8333, 0.5, 0.2553], ["H", 0.0, 0.8333, 0.2553], ["H", 1.0, 0.3333, 0.2553], ["In", 0.6939, 0.3459, 0.8809], ["Al", 0.4753, 0.2896, 0.7297], ["N", 0.4421, 0.8459, 0.7992], ["In", 0.8931, 0.4764, 0.7212], ["O", 0.2829, 0.8899, 0.7444], ["O", 0.3327, 0.6963, 0.6332], ["Al", 0.253, 0.6606, 0.7061], ["In", 0.46, 0.8738, 0.7559], ["O", 0.8232, 0.1514, 0.6361], ["O", 0.3085, 0.6449, 0.9625], ["O", 0.6384, 0.5022, 0.8593], ["O", 0.6508, 0.96, 0.6835], ["O", 0.2844, 0.1563, 0.7227], ["In", 0.4377, 0.0258, 0.8201], ["Al", 0.6818, 0.9965, 0.9466], ["O", 0.0027, 0.534, 0.9627], ["Al", 0.3553, 0.9187, 0.6533], ["In", 0.2352, 0.1183, 0.7773], ["O", 0.541, 1.0, 0.9638], ["O", 0.2629, 0.3065, 0.7993], ["O", 0.0001, 0.8022, 0.749], ["Al", 0.794, 0.2427, 0.8328], ["In", 0.6978, 0.1378, 0.7117], ["O", 0.1223, 0.217, 0.6813], ["O", 0.3386, 0.1359, 0.9569], ["O", 0.4008, 0.0704, 0.6746], ["O", 0.6128, 0.5688, 0.9127], ["O", 0.5446, 0.947, 0.8554], ["O", 0.0208, 0.0408, 0.9597], ["O", 0.2884, 0.9291, 0.8608], ["O", 0.7418, 0.782, 0.731], ["O", 0.7979, 0.0651, 0.8336], ["In", 0.0043, 0.3357, 0.6609], ["N", 0.047, 0.6617, 0.7919], ["Al", 0.1892, 0.6848, 0.9435], ["O", 0.7467, 0.8154, 0.7905], ["Al", 0.0095, 0.4759, 0.7901], ["O", 0.1863, 0.5142, 0.7891], ["O", 0.4997, 0.6573, 0.8307], ["O", 0.4249, 0.7297, 0.7212], ["Al", 0.613, 0.8196, 0.7103], ["O", 0.6032, 0.6735, 0.6886], ["Al", 0.8398, 0.4865, 0.9467], ["O", 0.155, 0.5338, 0.9219], ["In", 0.3769, 0.8183, 0.8805], ["O", 0.3086, 0.1903, 0.633], ["O", 0.389, 0.6423, 0.8881], ["In", 0.159, 0.2502, 0.885], ["Al", 0.6707, 0.9962, 0.6472], ["O", 0.6778, 0.349, 0.9595], ["O", 0.8729, 0.3115, 0.6959], ["O", 0.153, 0.8154, 0.9609], ["O", 0.1586, 0.5357, 0.6796], ["N", 0.654, 0.4872, 0.8016], ["In", 0.7604, 0.7422, 0.9327], ["O", 0.4436, 0.2233, 0.7671], ["O", 0.4179, 0.1933, 0.8422], ["Al", 0.7745, 0.5517, 0.8333], ["Al", 0.6345, 0.5516, 0.708], ["Al", 0.023, 0.8434, 0.6496], ["O", 0.5142, 0.9879, 0.6333], ["O", 0.6738, 0.8531, 0.6309], ["Al", 0.3445, 0.1062, 0.8742], ["O", 0.4337, 0.4763, 0.9617], ["O", 0.8181, 0.611, 0.7087], ["In", 0.6614, 0.322, 0.7777], ["In", 0.6186, 0.6162, 0.7735], ["O", 0.6317, 0.2673, 0.7303], ["Al", 0.2605, 0.5263, 0.8631], ["Al", 0.1353, 0.184, 0.7172], ["In", 0.9338, 0.8902, 0.8683], ["O", 0.6381, 0.0035, 0.9116], ["O", 0.5533, 0.4757, 0.7403], ["Al", 0.0022, 0.1868, 0.9486], ["O", 0.3227, 0.408, 0.8564], ["In", 0.6322, 0.8754, 0.8194], ["O", 0.6633, 0.3133, 0.6339], ["Al", 0.2603, 0.4215, 0.772], ["In", 0.1376, 0.9676, 0.9348], ["In", 0.0185, 0.173, 0.817], ["In", 0.6566, 0.6746, 0.6477], ["Al", 0.1522, 0.1739, 0.6474], ["O", 0.2823, 0.8011, 0.6831], ["N", 0.9268, 0.7418, 0.8385], ["O", 0.9828, 0.0156, 0.7227], ["O", 0.6893, 0.8483, 0.9592], ["In", 0.9549, 0.824, 0.795], ["O", 0.2316, 0.9593, 0.8036], ["O", 0.2074, 0.0845, 0.897], ["O", 0.5252, 0.3788, 0.694], ["N", 0.1705, 0.8217, 0.6365], ["In", 0.4667, 0.3593, 0.9296], ["O", 0.834, 0.1421, 0.9623], ["Al", 0.1733, 0.6483, 0.6498], ["O", 0.0525, 0.0977, 0.8548], ["O", 0.8242, 0.6354, 0.9596], ["In", 0.4651, 0.0607, 0.9306], ["O", 0.6444, 0.1779, 0.8089], ["O", 0.1789, 0.3156, 0.7429], ["O", 0.8665, 0.4391, 0.9116], ["O", 0.0326, 0.0, 0.6348], ["O", 0.1396, 0.3385, 0.9641], ["O", 0.1114, 0.6238, 0.7304], ["O", 0.7689, 0.2064, 0.8708], ["O", 0.0359, 0.8589, 0.6875], ["In", 0.8441, 0.9829, 0.7568], ["O", 0.4198, 0.5842, 0.7774], ["In", 0.1389, 0.7665, 0.8301], ["Al", 0.1198, 0.745, 0.757], ["O", 0.0225, 0.5041, 0.6336], ["Al", 0.0048, 0.3974, 0.904], ["N", 0.6648, 0.9768, 0.7394], ["O", 0.8743, 0.4065, 0.7633], ["O", 0.2553, 0.6558, 0.8407], ["O", 0.3022, 0.8445, 0.9194], ["O", 0.8566, 0.7119, 0.6352], ["Al", 0.2757, 0.4827, 0.943], ["Al", 0.9163, 0.8165, 0.718], ["Al", 0.7054, 0.0224, 0.8749], ["O", 0.0884, 0.4038, 0.8719], ["In", 0.4966, 0.2856, 0.6557], ["O", 0.1246, 0.2988, 0.6305], ["O", 0.9487, 0.8484, 0.9115], ["O", 0.2942, 0.3759, 0.9166], ["N", 0.4953, 0.216, 0.901], ["N", 0.017, 0.0383, 0.7852], ["Al", 0.3542, 0.6514, 0.8071], ["O", 0.8108, 0.4176, 0.8418], ["O", 0.73, 0.8627, 0.876], ["In", 0.2466, 0.9618, 0.7053], ["In", 0.5652, 0.6351, 0.8738], ["In", 0.4532, 0.3873, 0.8259], ["O", 0.9891, 0.2295, 0.914], ["O", 0.5176, 0.4845, 0.633], ["O", 0.9504, 0.3201, 0.8116]]}, "definitions": "The barrier for holes is the channel's valence edge less the insulator's, and that for electrons is the insulator's conduction edge less the channel's. By our own rule, the glass's valence edge passes over one filled level for every 20 anions, which in oxides usually puts it 0.2 to 0.7 eV under the highest, and with nitrogen can put it further. Its conduction edge passes over up to as many empty levels that are spread over fewer than ten atoms.", "notes_on_the_results": {"known_limit": "Against 12 measured cases on GaN and SiC, ten of this method's conduction edges were within about 0.8 eV, as often high as low. MgO's was about 3 eV too low, and that of an oxide of Al and Ti 1.5 eV too high. So a change in the barrier for electrons between insulators was no better than predicting none. "}, "run_times": ["r²SCAN and HSE06 on the channel's crystal (4 atoms): 11 s on 16 vCPUs (Intel Xeon).", "melt, quench and vibrations of the glass with PET-MAD, 6 runs (121 atoms): 1,070 to 2,894 s each on 4 vCPUs (AMD EPYC, Intel Xeon).", "r²SCAN relaxation of the glass in the DFT code, 6 runs (121 atoms): 257 to 461 s each on 16 vCPUs (Intel Xeon).", "levels of the glass in the DFT code, once with HSE06 and twice with dielectric-dependent PBE0, 6 runs (121 atoms): 355 to 848 s each on 16 vCPUs (Intel Xeon).", "melt and quench of the insulator on the channel with PET-MAD, 10 runs (303 atoms): 591 to 1,480 s each on 16 vCPUs (AMD EPYC, Intel Xeon).", "r²SCAN relaxation of the stack in the DFT code, 10 runs (393 atoms): 342 to 1,116 s each on 16 vCPUs (Intel Xeon)."]}